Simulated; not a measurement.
{"formula": "BaPdScS3", "space_group": "Cmcm", "property": "orbital make-up of the electronic states", "method": {"name": "r²SCAN, with Löwdin's projections of the states", "program": "our DFT code", "known_error": "In our tests on 61 crystals, our DFT code and VASP agreed within 0.05 eV on a centre and 1 point on a share nine times in ten, but another choice of orbitals often changes a share by 10 to 60% of itself, and typically moves a centre by 0.1 eV, or by 0.3 for an early metal's d and 0.7 for a metal's p."}, "notes": ["Our DFT code projects the states on free atoms' orbitals, made orthogonal by Löwdin's method, and our own script averages over energy, so counts and shares are approximate.", "A shell's centre is the mean energy of the middle 80% of its filled states, over all its element's atoms, and its marks are the means around their 10% and 90% points. Its count includes its share of the bonds, so a formally empty shell has one too.", "Energies are from the Fermi level, and states are counted down to −12 eV, or −17 for Ba 5p, Sc 3d and S 3p. A shell may have gaps between its marks, so its centre is a mean and needn't be a level. Weight in a distant band can pull a mark far out, and the centre too.", "Densities of states are of both spins, and are converged to about 5%, except beside narrow peaks and in dips. Those at the Fermi level are averaged over about 0.1 eV, so beside a steep edge they take in its tail.", "The rest of the states lies in shells that aren't named, such as most elements' outer s, or in no orbital, as between the atoms. Most metals' empty p shells aren't projected on, so their neighbours' counts and shares take in part of that weight.", "The empty d shell of Ba is projected on for the shares, and not for the counts.", "The d shells of Ba and Sc are wide enough to take in part of the neighbours' states, so their weight in the filled states and at the Fermi level can be too high.", "These states are calculated without spin–orbit coupling, which would split Ba 5p."], "values": {"filled_shells": {"Ba 5p": {"electrons_per_atom": 6.0, "centre_eV": -12.87, "lower_mark_eV": -13.9, "upper_mark_eV": -12.0}, "Pd 4d": {"electrons_per_atom": 9.0, "centre_eV": -2.76, "lower_mark_eV": -4.9, "upper_mark_eV": -0.5}, "Sc 3d": {"electrons_per_atom": 1.7, "centre_eV": null, "lower_mark_eV": null, "upper_mark_eV": -0.7}, "S 3p": {"electrons_per_atom": 4.9, "centre_eV": -3.1, "lower_mark_eV": -5.0, "upper_mark_eV": -0.7}}, "states_at_the_fermi_level_per_eV_per_atom": 0.6, "mean_states_per_eV_per_atom_in_ranges_from_the_fermi_level": {"−1.5 to 0 eV": 0.69, "−0.3 to 0 eV": 0.95, "0 to 0.3 eV": 0.39, "0 to 1.5 eV": 0.11}, "shares_at_the_fermi_level_percent": {"S 3p": 47, "Pd 4d": 40, "Sc 3d": 5, "Ba 5d": 3, "the rest": 4}, "states_at_the_fermi_level_per_eV_per_atom_of_its_element": {"Ba 5d": 0.11, "Pd 4d": 1.43, "Sc 3d": 0.19, "S 3p": 0.57}}, "structure": {"cell": {"a": 3.865, "b": 13.785, "c": 9.87}, "sites": [["Ba", "4c", 0, 0.2511, 0.25], ["Pd", "4c", 0, 0.5267, 0.25], ["Sc", "4a", 0, 0, 0], ["S", "4c", 0, 0.9295, 0.25], ["S", "8f", 0, 0.3709, 0.5483]], "relaxed_in": "r²SCAN", "starting_structure": "a calculated one from the Open Quantum Materials Database"}, "ground_state": {"method": "r²SCAN", "program": "our DFT code", "energy_above_hull_meV_per_atom": 119, "magnetic_order": "none"}, "notes_on_the_results": {"notes": ["Part of Sc 3d lies far down, among the s bands, which pull its lower mark down to −8.9 eV, and can pull its centre too, which comes out at −2.84 eV, so neither is given as a value.", "Within 1.5 eV of the Fermi level the density of states, per eV and atom and averaged over about 0.1 eV, is highest (1.17) at −1.40 eV. It stays above half of that from −1.93 to −1.23 eV, which reaches beyond those 1.5 eV. Unaveraged, it is under 0.002, as in a gap or a very light band, from about +0.78 to +1.48 eV."]}, "run_times": {"this_property": ["Our DFT code, r²SCAN single point with density of states, 2 runs (12 atoms, 400 k-points, 2,268-point k-mesh for the density of states): 43 to 90 s each on 16 vCPUs.", "Of these, the runs added for the analysis of the shells (methods run: r²SCAN) used 11 vCPU-minutes.", "Of these, the runs added for the analysis of the Fermi level (methods run: r²SCAN) used 24 vCPU-minutes.", "A calculation may also rest on runs that weren't added for it."]}}